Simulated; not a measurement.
{"material": "amorphous Hf₆₃Al₃₇ oxynitride with 13% N", "family": "amorphous high-κ oxides", "design": {"base": "Al", "second": "Hf", "second_percent": 63, "third": null, "third_percent": 0, "fourth": null, "fourth_percent": 0, "nitrogen": 13}, "nominal_atomic_percent": {"Al": 13.68, "Hf": 23.3, "N": 8.19, "O": 54.83}, "method": "One cell of this glass, which learned potentials quenched from the melt and DFT then relaxed. One cell's values scatter about the glass's. Springs kept the hot anions from pairing. So fast a quench leaves more disorder than a real glass has, and the composition may really crystallise or unmix. VASP then calculated the cells in r²SCAN+rVV10 at one k-point, without spin. A cell counts as relaxed if no force is over 0.15 eV/Å. A learned potential proposes how the ions follow a strain or a field, and directions in which it slides are pinned. That can leave one cell's modulus a fifth too high. The moduli are Voigt's averages, an upper bound. Neighbours are counted within 1.32 times the cation's usual distance to its three nearest anions, and their means are over the cations. The mean bond length averages each kind of bond's median. The formation energy is from the elements' crystals and molecules, whose runs had their own cutoff and k-meshes, with no correction. The electrons' responses are plain r²SCAN's. The spectrum is of independent electrons on a finer mesh, with the empty bands raised by HSE06's shift. Tauc's line is fitted where α is 30,000 to 200,000 per cm, and no gap is given where it ends well below the cells' lowest transitions. The index is at 633 nm, from ε∞ in a finite field, with that spectrum's dispersion.", "check_against_measurements": {"summary": "Against measurements on dense films and bulk glasses of oxides and oxynitrides, this method's mean error, and its root-mean-square error in a change, were: density 1% low and 5% (45 cases); Young's modulus 18% low and 21% (29 cases); index 1% high and 3% (34 cases); dielectric constant κ 3% low and 37% (76 cases); Tauc gap 13% low and 23% (31 cases, and 1 with no value). Over amorphous materials of all sorts, they were 1% high and 2% for 50 bond lengths, and 1% high and 13% for 53 coordination numbers. No formation energy or thermal conductivity was compared.", "properties": {"density": {"bar": "met", "least_change_taken_as_resolved": "12%"}, "Young's modulus": {"bar": "missed, with an error in a change of 21% (23% among films), against a bar of 11% and 64% for predicting no change", "least_change_taken_as_resolved": "26%"}, "refractive index": {"bar": "missed, with an error in a change of 4.1% among films, against a bar of 3.5% and 19% for predicting no change", "least_change_taken_as_resolved": "7%"}, "dielectric constant κ": {"bar": "missed, with an error in a change of 37% (45% among films), against a bar of 15% and 90% for predicting no change", "least_change_taken_as_resolved": "57%"}, "Tauc gap": {"bar": "missed, with an error in a change of 23%, against a bar of 9% and 39% for predicting no change", "least_change_taken_as_resolved": "26%"}, "mean bond length": {"bar": "missed, with an error in a change of 2.7% among films, against a bar of 2% and 22% for predicting no change", "least_change_taken_as_resolved": "4%"}, "mean coordination number": {"bar": "missed, with an error in a change of 13% (15% among films), against a bar of 10% and 69% for predicting no change", "least_change_taken_as_resolved": "17%"}}}, "atoms_in_the_cell": {"Al": 14, "Hf": 24, "N": 8, "O": 57}, "density_g_per_cm3": 7.914, "youngs_modulus_gpa": 180.158, "mean_coordination": 5.763, "mean_bond_length_angstrom": 2.043, "formation_energy_ev_per_atom": -3.295, "bulk_modulus_gpa": 156.239, "shear_modulus_gpa": 68.877, "failures": [], "structure_from_the_learned_potential": {"cubic_cell_side_angstrom": 10.613, "positions_angstrom": {"Al": [[9.192, 4.069, 9.395], [0.074, 0.17, 5.74], [0.034, 9.599, 1.024], [2.634, 10.182, 7.179], [2.296, 10.164, 2.706], [0.001, 1.652, 3.042], [3.537, 5.32, 9.69], [8.011, 2.042, 4.518], [9.845, 9.168, 3.788], [2.135, 3.549, 2.236], [7.335, 8.353, 9.214], [9.843, 6.69, 0.022], [8.536, 1.637, 7.634], [10.159, 3.32, 5.561]], "Hf": [[7.814, 0.056, 1.398], [3.36, 1.271, 0.162], [1.282, 5.615, 7.877], [2.401, 8.564, 10.088], [4.179, 3.297, 7.624], [9.753, 6.841, 5.837], [5.704, 0.008, 3.934], [10.145, 9.039, 8.329], [1.99, 5.331, 4.839], [6.59, 2.336, 10.164], [7.622, 9.309, 6.036], [5.176, 0.045, 8.287], [2.571, 1.863, 5.105], [7.469, 7.389, 2.506], [6.745, 5.326, 7.64], [5.1, 9.244, 1.064], [4.255, 7.646, 5.695], [9.269, 4.358, 2.207], [6.432, 5.087, 4.684], [1.301, 7.079, 2.244], [5.365, 2.703, 2.523], [6.35, 5.541, 0.042], [4.332, 6.318, 2.426], [10.465, 1.76, 10.525]], "N": [[9.551, 3.013, 3.781], [0.306, 4.924, 6.168], [4.132, 9.868, 9.889], [5.829, 7.231, 1.24], [7.423, 4.184, 9.193], [3.527, 2.66, 1.589], [0.625, 7.938, 0.384], [5.653, 0.941, 1.075]], "O": [[7.291, 1.179, 3.018], [8.071, 5.572, 6.071], [0.609, 2.853, 1.704], [1.881, 10.468, 5.672], [2.351, 5.342, 2.414], [3.99, 9.101, 7.14], [6.592, 9.351, 2.594], [5.82, 6.899, 3.795], [0.429, 6.586, 4.123], [2.559, 4.207, 8.721], [2.639, 6.755, 9.268], [8.58, 7.981, 7.196], [9.771, 0.336, 4.192], [7.193, 0.557, 5.38], [4.32, 5.28, 0.606], [6.874, 1.363, 8.266], [3.013, 3.616, 6.078], [1.562, 9.558, 8.409], [3.689, 1.112, 7.118], [3.125, 7.076, 4.04], [5.738, 9.096, 5.255], [6.916, 9.388, 10.593], [8.392, 8.129, 4.404], [1.7, 1.82, 9.882], [1.679, 1.026, 3.397], [2.725, 6.327, 6.476], [9.087, 8.928, 2.036], [0.873, 9.059, 2.907], [5.542, 6.375, 6.282], [6.744, 3.229, 4.117], [7.963, 5.536, 3.301], [9.992, 0.626, 1.67], [1.98, 10.32, 0.945], [6.667, 9.368, 7.88], [9.011, 7.983, 9.632], [8.209, 1.314, 10.54], [4.661, 2.016, 9.283], [3.181, 7.842, 1.326], [0.605, 1.919, 5.917], [10.512, 5.79, 1.586], [10.359, 8.957, 5.542], [9.378, 0.058, 7.171], [9.291, 3.501, 0.432], [4.789, 4.586, 3.407], [4.458, 1.573, 4.189], [8.215, 6.185, 0.801], [8.628, 2.614, 6.185], [6.532, 6.835, 9.045], [4.012, 9.804, 2.9], [0.334, 7.334, 7.505], [6.507, 3.726, 1.123], [4.975, 4.858, 8.807], [10.3, 5.441, 9.334], [9.714, 2.519, 8.68], [10.207, 10.321, 9.996], [5.792, 3.868, 6.562], [1.841, 3.471, 3.992]]}}, "structure_relaxed_by_dft": {"cubic_cell_side_angstrom": 10.606, "positions_angstrom": {"Al": [[9.189, 4.066, 9.376], [0.074, 0.174, 5.739], [0.042, 9.593, 1.02], [2.63, 10.168, 7.165], [2.294, 10.155, 2.701], [10.605, 1.65, 3.038], [3.532, 5.297, 9.687], [8.0, 2.046, 4.519], [9.841, 9.163, 3.795], [2.123, 3.545, 2.226], [7.328, 8.349, 9.219], [9.837, 6.685, 0.024], [8.527, 1.635, 7.631], [10.151, 3.316, 5.552]], "Hf": [[7.813, 0.056, 1.396], [3.349, 1.273, 0.16], [1.296, 5.609, 7.867], [2.401, 8.55, 10.074], [4.176, 3.296, 7.614], [9.756, 6.824, 5.831], [5.716, 0.009, 3.936], [10.14, 9.028, 8.315], [2.003, 5.316, 4.827], [6.577, 2.33, 10.164], [7.622, 9.308, 6.05], [5.169, 0.038, 8.275], [2.574, 1.862, 5.094], [7.47, 7.399, 2.516], [6.751, 5.334, 7.636], [5.092, 9.204, 1.07], [4.255, 7.641, 5.672], [9.233, 4.365, 2.195], [6.415, 5.087, 4.689], [1.297, 7.075, 2.249], [5.372, 2.699, 2.522], [6.339, 5.537, 0.04], [4.317, 6.308, 2.435], [10.453, 1.759, 10.514]], "N": [[9.539, 3.016, 3.77], [0.316, 4.919, 6.157], [4.13, 9.861, 9.892], [5.831, 7.221, 1.254], [7.414, 4.175, 9.183], [3.532, 2.667, 1.58], [0.625, 7.931, 0.374], [5.662, 0.98, 1.08]], "O": [[7.291, 1.174, 3.027], [8.077, 5.566, 6.068], [0.606, 2.837, 1.689], [1.881, 10.459, 5.659], [2.341, 5.332, 2.422], [3.994, 9.092, 7.136], [6.584, 9.351, 2.591], [5.791, 6.912, 3.816], [0.414, 6.594, 4.119], [2.566, 4.19, 8.709], [2.638, 6.737, 9.27], [8.58, 7.966, 7.183], [9.776, 0.339, 4.185], [7.197, 0.562, 5.379], [4.314, 5.286, 0.61], [6.874, 1.35, 8.268], [3.014, 3.629, 6.057], [1.56, 9.536, 8.393], [3.679, 1.11, 7.106], [3.102, 7.081, 4.025], [5.735, 9.105, 5.266], [6.908, 9.376, 10.597], [8.382, 8.135, 4.405], [1.7, 1.804, 9.851], [1.679, 1.027, 3.386], [2.733, 6.325, 6.462], [9.083, 8.914, 2.041], [0.868, 9.057, 2.9], [5.539, 6.383, 6.294], [6.741, 3.234, 4.112], [7.951, 5.55, 3.313], [9.978, 0.622, 1.667], [1.969, 10.303, 0.941], [6.672, 9.361, 7.89], [9.005, 7.973, 9.618], [8.204, 1.321, 10.538], [4.662, 2.0, 9.268], [3.177, 7.837, 1.324], [0.607, 1.92, 5.906], [10.504, 5.781, 1.586], [10.349, 8.959, 5.553], [9.364, 0.057, 7.169], [9.289, 3.508, 0.419], [4.767, 4.587, 3.438], [4.451, 1.564, 4.184], [8.212, 6.183, 0.806], [8.622, 2.611, 6.181], [6.523, 6.833, 9.045], [4.012, 9.806, 2.882], [0.34, 7.318, 7.497], [6.528, 3.738, 1.138], [4.976, 4.848, 8.809], [10.303, 5.435, 9.327], [9.708, 2.514, 8.667], [10.197, 10.311, 9.99], [5.785, 3.883, 6.548], [1.828, 3.458, 3.98]]}}, "run_times": ["melt and quench on the learned potential PET-MAD-S 1.6 (with VASP's single points, to correct its pressure), 6 runs (100 to 103 atoms): 4,735 to 9,367 s each on 4 vCPUs (AMD EPYC).", "r²SCAN+rVV10 relaxation in VASP, 6 runs (100 to 103 atoms): 244 to 1,607 s each on 16 vCPUs (AMD EPYC, Intel Xeon).", "r²SCAN response to a field in VASP, 4 runs (100 atoms): 618 to 1,682 s each on 16 vCPUs (AMD EPYC, Intel Xeon).", "r²SCAN+rVV10 force constants in VASP, 4 runs (100 atoms): 414 to 714 s each on 16 vCPUs (AMD EPYC, Intel Xeon).", "r²SCAN+rVV10 elastic constants in VASP, 6 runs (100 to 103 atoms): 809 to 2,426 s each on 16 vCPUs (AMD EPYC, Intel Xeon).", "HSE06 levels in VASP, 4 runs (100 atoms): 218 to 279 s each on 16 vCPUs (AMD EPYC, Intel Xeon).", "r²SCAN optical spectrum in VASP, 4 runs (100 atoms): 541 to 818 s each on 16 vCPUs (AMD EPYC, Intel Xeon)."]}